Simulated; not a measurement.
{"formula": "MgMnVS4", "space_group": "Imm2", "property": "relaxed structure and formation energy", "method": {"name": "r²SCAN", "program": "dft", "known_error": "On magnetic metals in our tests, it missed measured formation enthalpies by 0.08 eV per atom and volumes by 2% on average. Its competing phases and elements may have used any of our builds. Put on one zero, their energies agreed within 0.13 meV per atom in nine of ten, but about one magnetic run in fifty ended in another state."}, "notes": ["A learned potential took the relaxation's first steps, and DFT finished it. No distortion of lower symmetry was looked for, except any that an order of spins or orbitals brings, so the crystal may be unstable against one.", "The hull is built from a list of measured and predicted phases of these elements, in the same method. Most of those were relaxed by a learned potential and then loosely by DFT, which in a few left the potential's cell as it was.", "In our tests the cohesive energies of 22 transition metals missed by 0.4 eV per atom on average, and a compound carries its elements' errors in proportion.", "The states at the Fermi level are averaged over about 0.1 eV.", "A label such as Mg1 counts that element's sites, in the structure's order.", "Without a U, r²SCAN can turn an insulating sulfide or selenide with moments into a metal, as r²SCAN did GaV₄S₈ in our tests, though most such metals had no gap in HSE06 either.", "r²SCAN can give a metal moments that are too large, or that the real one lacks, and can choose the wrong order."], "structure": {"cell": {"a": 7.072, "b": 7.233, "c": 10.5}, "sites": [["Mg", "2a", 0, 0, 0], ["Mg", "2b", 0, 0.5, 0.2517], ["Mn", "4d", 0, 0.2457, 0.6134], ["V", "4c", 0.2686, 0, 0.3696], ["S", "4c", 0.235, 0, 0.6028], ["S", "4c", 0.2761, 0, 0.1342], ["S", "4d", 0, 0.2199, 0.3777], ["S", "4d", 0, 0.2606, 0.8547]], "relaxed_in": "r²SCAN", "before_relaxation": {"source": "a calculated one from the Alexandria database", "space_group": "Imm2", "cell": {"a": 7.068, "b": 7.216, "c": 10.592}, "sites": [["Mg", "2a", 0, 0, 0], ["Mg", "2b", 0, 0.5, 0.2461], ["Mn", "4d", 0, 0.2454, 0.6085], ["V", "4c", 0.2705, 0, 0.366], ["S", "4c", 0.2351, 0, 0.5964], ["S", "4c", 0.2775, 0, 0.1336], ["S", "4d", 0, 0.2188, 0.3736], ["S", "4d", 0, 0.2587, 0.8511]]}}, "values": {"formation_energy_eV_per_atom": -1.2, "energy_above_hull_meV_per_atom": 52, "cohesive_energy_eV_per_atom": 4.26, "band_gap_eV": 0.0, "states_at_fermi_level_per_eV_per_atom": 0.37, "unenhanced_sommerfeld_coefficient_mJ_per_K2_per_mol_of_atoms": 0.86, "density_g_per_cm3": 3.2, "volume_Å3_per_atom": 19.18, "magnetic_order": "ferromagnetic", "kind_of_order_is_decided_in_this_method": true, "net_moment_μB_per_formula_unit": 6.0, "dimensions_of_bonding": 3, "is_polar": true, "nearest_neighbours_Å": {"V–S": 2.39, "Mg–S": 2.41, "Mn–S": 2.44}, "neighbours": {"Mg1 and Mg2": "4 S at 2.41 to 2.44 Å [MgS₄ tetrahedron, angles 100 to 114°]", "Mn": "6 S (4 at 2.44, 1 at 2.48 and 1 at 2.54 Å) [MnS₆ octahedron, angles 81 to 98°]", "V": "6 S at 2.39 to 2.48 Å [VS₆ octahedron, angles 80 to 98°]", "S1 and S2": "2 Mn at 2.44 Å, 1 Mg at 2.41 to 2.44 Å and 1 V at 2.46 to 2.47 Å", "S3 and S4": "1 Mg at 2.42 to 2.43 Å, 2 V at 2.39 to 2.48 Å and 1 Mn at 2.48 to 2.54 Å"}, "shortest_distances_of_other_pairs_Å": {"V–V": 3.27, "Mn–Mn": 3.55, "Mn–V": 3.65}, "lowest_mixture_of_other_formulas": [{"formula": "MnV4S8", "space_group": "P-1", "share_of_atoms": 0.464, "formation_energy_eV_per_atom": -1.138, "structure_is_by_analogy": true}, {"formula": "MgS", "space_group": "Fm-3m", "share_of_atoms": 0.286, "formation_energy_eV_per_atom": -1.677, "structure_is_from": "the Materials Project"}, {"formula": "MnS", "space_group": "F-43m", "share_of_atoms": 0.143, "formation_energy_eV_per_atom": -1.12, "structure_is_from": "the Materials Project"}, {"formula": "MnS2", "space_group": "P-3m1", "share_of_atoms": 0.107, "formation_energy_eV_per_atom": -0.782, "structure_is_by_analogy": true}], "energy_above_that_mixture_meV_per_atom": 52}, "notes_on_the_results": {"notes": ["Through its 4 S, each Mg shares corners with 6 Mn and 6 V. Through its 6 S, Mn shares edges with 2 Mn and 4 V, and corners with 6 Mg. Through its 6 S, V shares edges with 4 Mn and 2 V, and corners with 6 Mg.", "The formation energy is relative to hcp Mg, antiferromagnetic δ-Mn (lower in r²SCAN than its usual form), bcc V and orthorhombic S₈.", "The MnS in the mixture lies 45 meV per atom below its usual form, which is in space group Fm-3m (COD 9008675).", "Another structure of this formula, one from the Materials Project in space group Imma, lies 3 meV per atom above the crystal, which counts as a tie, and has nearly the same volume."]}, "run_times": {"relaxation_and_ground_state": ["The learned potential PET-OMat, first guess at the structure, which DFT may not use (14 atoms): 11 s on 4 vCPUs (AMD EPYC).", "r²SCAN single point, 2 runs (14 atoms, spin-polarised): 20 s (48 k-points) and 33 s (36 k-points) on 4 vCPUs (AMD EPYC).", "r²SCAN single point, 14 runs (spin-polarised): from 12 s (14 atoms, 180 k-points, light settings) to 62 s (28 atoms, 192 k-points) on 16 vCPUs (AMD EPYC), summing to 5.8 min.", "r²SCAN relaxation, 10 runs (spin-polarised): from 32 s (14 atoms, 7×7×7 k-mesh, 3 steps) to 2.6 min (28 atoms, 81 k-points, 9 steps) on 16 vCPUs (AMD EPYC), summing to 11 min.", "r²SCAN single point with band energies, 2 runs (14 atoms, 7×7×7 k-mesh, spin-polarised): 21 s (bands at 4 k-points) and 44 s (bands at 153 k-points) on 16 vCPUs (AMD EPYC).", "Together these used 4.7 vCPU-hours."]}}